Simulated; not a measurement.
{"formula": "C13H16ClNOS", "space_group": "P-1", "property": "electric field gradients and quadrupole couplings", "method": {"name": "r²SCAN+rVV10", "program": "dft", "known_error": "In our tests on 74 crystals, 83 quadrupole couplings of various elements lay typically 10% from the measured ones, and within 25% four times in five, though small ones can be far off."}, "notes": ["The gradients are for atoms at rest. Vzz is the tensor's principal value of largest size. A coupling is the size of eQVzz/h, for the isotope's tabulated quadrupole moment Q (Stone, IAEA, INDC(NDS)-0833, 2021). A site's number counts its element's sites in the structure's order.", "Our tests had no ²H, and no ¹⁴N in a molecule. Where water or a CH₃, NH₃ or NH₄ group turns, a measured coupling is an average, and can be far smaller.", "The remaining notes are on the crystal's structure and ground state.", "In a crystal of molecules, the gap in r²SCAN+rVV10 was typically 35 to 45% narrower than by G₀W₀ in our tests."], "caution": "Some of these results are doubtful; see the notes after them.", "structure": {"cell": {"a": 6.824, "b": 9.069, "c": 10.918, "alpha": 74.43, "beta": 75.54, "gamma": 88.06}, "sites": [["C", "2i", 0.0058, 0.1287, 0.1327], ["C", "2i", 0.0358, 0.7311, 0.945], ["C", "2i", 0.0858, 0.3285, 0.9289], ["C", "2i", 0.1693, 0.0473, 0.0835], ["C", "2i", 0.2289, 0.1021, 0.4019], ["C", "2i", 0.251, 0.2482, 0.8798], ["C", "2i", 0.2897, 0.5445, 0.6059], ["C", "2i", 0.2913, 0.1074, 0.9579], ["C", "2i", 0.3816, 0.3042, 0.742], ["C", "2i", 0.3767, 0.4972, 0.1714], ["C", "2i", 0.4374, 0.1435, 0.3061], ["C", "2i", 0.469, 0.7181, 0.6798], ["C", "2i", 0.496, 0.5674, 0.7363], ["H", "2i", 0.0503, 0.437, 0.8686], ["H", "2i", 0.0886, 0.9182, 0.7689], ["H", "2i", 0.1254, 0.1952, 0.381], ["H", "2i", 0.143, 0.1374, 0.5749], ["H", "2i", 0.1647, 0.668, 0.908], ["H", "2i", 0.1681, -0.0009, 0.3882], ["H", "2i", 0.1933, 0.4849, 0.5679], ["H", "2i", 0.1979, 0.9363, 0.1437], ["H", "2i", 0.3198, 0.2608, 0.6748], ["H", "2i", 0.253, 0.5601, 0.2175], ["H", "2i", 0.312, 0.4054, 0.1449], ["H", "2i", 0.418, 0.0438, 0.9186], ["H", "2i", 0.4212, 0.1627, 0.2058], ["H", "2i", 0.4647, 0.9534, 0.6745], ["H", "2i", 0.4642, 0.5771, 0.0819], ["H", "2i", 0.5372, 0.2667, 0.735], ["O", "2i", 0.2463, 0.0756, 0.5329], ["N", "2i", 0.3905, 0.4718, 0.6927], ["S", "2i", 0.3174, 0.7354, 0.5719], ["Cl", "2i", 0.0689, 0.7139, 0.368]], "relaxed_in": "r²SCAN+rVV10", "starting_structure": "a measured one from the Crystallography Open Database"}, "values": {"sites": {"C1": {"Vzz_1e21_V_per_m2": 3.08, "asymmetry": 0.08}, "C2": {"Vzz_1e21_V_per_m2": 2.94, "asymmetry": 0.17}, "C3": {"Vzz_1e21_V_per_m2": 2.69, "asymmetry": 0.15}, "C4": {"Vzz_1e21_V_per_m2": 3.29, "asymmetry": 0.04}, "C5": {"Vzz_1e21_V_per_m2": 3.41, "asymmetry": 0.47}, "C6": {"Vzz_1e21_V_per_m2": 2.41, "asymmetry": 0.72}, "C7": {"Vzz_1e21_V_per_m2": -2.69, "asymmetry": 0.32}, "C8": {"Vzz_1e21_V_per_m2": 2.69, "asymmetry": 0.23}, "C9": {"Vzz_1e21_V_per_m2": 4.02, "asymmetry": 0.32}, "C10": {"Vzz_1e21_V_per_m2": 1.37, "asymmetry": 0.43}, "C11": {"Vzz_1e21_V_per_m2": 1.35, "asymmetry": 0.48}, "C12": {"Vzz_1e21_V_per_m2": -2.14, "asymmetry": 0.07}, "C13": {"Vzz_1e21_V_per_m2": -2.46, "asymmetry": 0.35}, "H1": {"Vzz_1e21_V_per_m2": 2.88, "asymmetry": 0.08, "isotope": "2H", "quadrupole_coupling_size_MHz": 0.199, "highest_NQR_line_MHz": 0.153}, "H2": {"Vzz_1e21_V_per_m2": 2.82, "asymmetry": 0.06, "isotope": "2H", "quadrupole_coupling_size_MHz": 0.195, "highest_NQR_line_MHz": 0.149}, "H3": {"Vzz_1e21_V_per_m2": 2.65, "asymmetry": 0.06, "isotope": "2H", "quadrupole_coupling_size_MHz": 0.183, "highest_NQR_line_MHz": 0.14}, "H4": {"Vzz_1e21_V_per_m2": 3.26, "asymmetry": 0.17, "isotope": "2H", "quadrupole_coupling_size_MHz": 0.225, "highest_NQR_line_MHz": 0.179}, "H5": {"Vzz_1e21_V_per_m2": 2.88, "asymmetry": 0.06, "isotope": "2H", "quadrupole_coupling_size_MHz": 0.199, "highest_NQR_line_MHz": 0.152}, "H6": {"Vzz_1e21_V_per_m2": 2.57, "asymmetry": 0.06, "isotope": "2H", "quadrupole_coupling_size_MHz": 0.177, "highest_NQR_line_MHz": 0.136}, "H7": {"Vzz_1e21_V_per_m2": 2.58, "asymmetry": 0.08, "isotope": "2H", "quadrupole_coupling_size_MHz": 0.178, "highest_NQR_line_MHz": 0.137}, "H8": {"Vzz_1e21_V_per_m2": 2.76, "asymmetry": 0.05, "isotope": "2H", "quadrupole_coupling_size_MHz": 0.191, "highest_NQR_line_MHz": 0.146}, "H9": {"Vzz_1e21_V_per_m2": 2.61, "asymmetry": 0.11, "isotope": "2H", "quadrupole_coupling_size_MHz": 0.181, "highest_NQR_line_MHz": 0.14}, "H10": {"Vzz_1e21_V_per_m2": 2.55, "asymmetry": 0.03, "isotope": "2H", "quadrupole_coupling_size_MHz": 0.176, "highest_NQR_line_MHz": 0.134}, "H11": {"Vzz_1e21_V_per_m2": 2.79, "asymmetry": 0.04, "isotope": "2H", "quadrupole_coupling_size_MHz": 0.193, "highest_NQR_line_MHz": 0.147}, "H12": {"Vzz_1e21_V_per_m2": 2.86, "asymmetry": 0.07, "isotope": "2H", "quadrupole_coupling_size_MHz": 0.198, "highest_NQR_line_MHz": 0.152}, "H13": {"Vzz_1e21_V_per_m2": 2.73, "asymmetry": 0.03, "isotope": "2H", "quadrupole_coupling_size_MHz": 0.188, "highest_NQR_line_MHz": 0.143}, "H14": {"Vzz_1e21_V_per_m2": 2.67, "asymmetry": 0.05, "isotope": "2H", "quadrupole_coupling_size_MHz": 0.184, "highest_NQR_line_MHz": 0.14}, "H15": {"Vzz_1e21_V_per_m2": 2.77, "asymmetry": 0.04, "isotope": "2H", "quadrupole_coupling_size_MHz": 0.192, "highest_NQR_line_MHz": 0.146}, "H16": {"Vzz_1e21_V_per_m2": 2.52, "asymmetry": 0.08, "isotope": "2H", "quadrupole_coupling_size_MHz": 0.174, "highest_NQR_line_MHz": 0.134}, "O": {"Vzz_1e21_V_per_m2": -15.9, "asymmetry": 0.98, "isotope": "17O", "quadrupole_coupling_size_MHz": 9.87, "highest_NQR_line_MHz": 2.62}, "N": {"Vzz_1e21_V_per_m2": -3.46, "asymmetry": 0.02, "isotope": "14N", "quadrupole_coupling_size_MHz": 1.71, "highest_NQR_line_MHz": 1.29}, "S": {"Vzz_1e21_V_per_m2": 14.9, "asymmetry": 0.12, "isotope": "33S", "quadrupole_coupling_size_MHz": 24.9, "highest_NQR_line_MHz": 12.5}, "Cl": {"Vzz_1e21_V_per_m2": 2.42, "asymmetry": 0.31, "Vzz_axis": "towards a neighbouring H", "isotope": "35Cl", "quadrupole_coupling_size_MHz": 4.79, "highest_NQR_line_MHz": 2.43}}}, "ground_state": {"method": "r²SCAN+rVV10", "program": "dft", "energy_above_hull_meV_per_atom": 170, "magnetic_order": "none"}, "notes_on_the_results": {"notes": ["By Löwdin's projections, Cl's p orbital along the axis of Vzz holds 1.86 electrons, and the two across it 1.92 each on average. These counts move charge from anions to cations, so they compare only between sites with like neighbours, and to about 0.03 electron. In our tests an imbalance of under 0.2 electron followed the gradient poorly.", "Where the asymmetry is near 1, Vzz's sign and axis say little.", "The remaining notes are on the crystal's structure and ground state.", "Its volume ends 6% smaller than in the measured structure from which it began. The calculation leaves out thermal and zero-point expansion."]}, "run_times": {"this_property": ["r²SCAN+rVV10 single point with electric field gradients (66 atoms, 60 k-points): 26 s on 16 vCPUs (AMD EPYC).", "r²SCAN+rVV10 single point (66 atoms, 60 k-points): 32 s on 16 vCPUs (AMD EPYC).", "Together these used 15 vCPU-minutes."]}}